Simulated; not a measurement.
{"formula": "BaCaP4O12", "space_group": "P2_1/c", "property": "Bader charges", "method": {"name": "r²SCAN, with Bader's analysis of the density", "program": "our DFT code", "known_error": "In our tests on over 100 crystals, our DFT code's and VASP's mean charges of an element differed by 0.01 e in the median, and by about 0.3 e at most, in perchlorates, where our DFT code's match a calculation with all the electrons."}, "notes": ["Sites are numbered by element in the order of the structure's list, and are given only where an element's atoms differ by 0.05 e or more.", "A Bader charge is not an oxidation state: in a salt it's usually smaller, and in an alloy it also counts how the atoms share the space.", "Our own script averages the atoms' charges, and gives any maximum of the density on a bond between two like atoms of a non-metal or metalloid to those atoms.", "The remaining notes are on the crystal's structure and ground state.", "The gap in r²SCAN is typically 20 to 30% too narrow, by our tests."], "structure": {"cell": {"a": 7.257, "b": 9.246, "c": 16.773, "beta": 114.65}, "sites": [["Ba", "4e", 0.1478, 0.1081, 0.1333], ["Ca", "4e", 0.3463, 0.7372, 0.8444], ["P", "4e", 0.0867, 0.1025, 0.3233], ["P", "4e", 0.2774, 0.7486, 0.5427], ["P", "4e", 0.3052, 0.5184, 0.1723], ["P", "4e", 0.3136, 0.1595, 0.9388], ["O", "4e", 0.0183, 0.7056, 0.2502], ["O", "4e", 0.0706, 0.5105, 0.1538], ["O", "4e", 0.1397, 0.654, 0.5651], ["O", "4e", 0.1904, 0.0399, 0.8838], ["O", "4e", 0.2007, 0.1861, 0.4136], ["O", "4e", 0.2166, 0.7253, 0.9473], ["O", "4e", 0.2304, 0.4988, 0.8089], ["O", "4e", 0.3006, 0.595, 0.0862], ["O", "4e", 0.3677, 0.1338, 0.6681], ["O", "4e", 0.3886, 0.1514, 0.0364], ["O", "4e", 0.4214, 0.6062, 0.2522], ["O", "4e", 0.4987, 0.1847, 0.9109]], "relaxed_in": "r²SCAN", "starting_structure": "a calculated one from the Materials Project"}, "values": {"mean_charges_e": {"Ba": 1.72, "Ca": 1.68, "P": 3.88, "O": -1.58}, "charges_of_unlike_sites_e": {"O1": -1.56, "O2": -1.61, "O3": -1.56, "O4": -1.55, "O5": -1.61, "O6": -1.56, "O7": -1.56, "O8": -1.61, "O9": -1.56, "O10": -1.56, "O11": -1.56, "O12": -1.61}, "mean_basin_volumes_Å3": {"Ba": 24.9, "Ca": 12.2, "P": 2.9, "O": 16.9}}, "ground_state": {"method": "r²SCAN", "program": "our DFT code", "energy_above_hull_meV_per_atom": 0, "magnetic_order": "none"}, "run_times": {"this_property": ["Our DFT code, r²SCAN single point with Bader charges (72 atoms, 40 k-points): 81 s on 16 vCPUs (AMD EPYC)."]}}